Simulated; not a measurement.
{"material": "P2₁/m ZrTe₃(001) on Pnnm CrB₄(101)", "family": "joints between two conductors", "design": {"substrate": "CrB4", "film": "ZrTe3", "fit": 1}, "method": "One abrupt interface between two stoichiometric slabs in vacuum, at 0 K, with the film strained to the substrate. Indices are on the axes of each space group's standard setting. Each crystal was relaxed beforehand in r²SCAN+rVV10 in VASP. The learned potential PET-MAD ranked its faces and endings, and with D3 chose the arrangement, and but for magnetic metals and some other magnets set the film's thinning and inner displacements and each slab's far face, which DFT holds as they are. r²SCAN+rVV10 in our DFT code (PAW, 480 eV, dipole correction) relaxed up to 6 Å on each side of the interface, and the same atoms of each slab alone, for up to three pairs of endings. The values are those of the pair with the highest work of separation less the cost of its two cuts, which is the potential's less what the bare slabs gain in DFT.", "check_against_measurements": {"summary": "The works were compared with published values for 30 pairs. The 6 pairs of solid elements, whose values rest on estimated surface energies, were 0.27 J/m² off (root mean square), but the 24 of a metal on a carbide, nitride or boride, mostly measured as liquid drops and then raised by 28% (the median by which the solid metals' calculated surface energies exceed their liquids' measured surface tensions), were 1.3 J/m² too high on average, and their differences hardly beat predicting none (1.15 against 1.26 J/m²). The work functions of 41 faces, nearly all of elements, were 0.31 eV off, and 0.11 eV too low on average. Works between other compounds, and the distance, are unchecked. About a fifth of the library was added after this comparison: most of its magnets, ordered alloys and semimetals, every crystal of over 24 atoms, and those with Pr, Nd or a noble gas.", "properties": {"work of separation": {"bar": "missed, with an error in a change of 1.18 J/m², against a bar of 0.45 and 1.44 for predicting no change", "least_change_taken_as_resolved": "1.45 J/m²"}, "contact potential": {"bar": "missed, with an error in a change of 0.41 eV, against a bar of 0.30 and 0.82 for predicting no change", "least_change_taken_as_resolved": "0.45 eV"}}}, "warnings": ["Nothing tests how far the two crystals would react in time, or whether this interface could be grown. Other faces, endings or oxygen contents can give very different values."], "substrate": {"formula": "CrB4", "space_group": "Pnnm", "lattice_lengths_A": [4.706, 5.452, 2.845], "face": "(101)", "cells_in_the_ending": 1, "outer_planes_before_relaxing": "B₄, Cr₂ at 0.5 Å, B₄ at 1.0 Å, B₄ at 2.5 Å", "on_the_relaxed_bare_face": "each element's outermost atom lies at a depth of 0.0 Å for B and 0.5 Å for Cr", "bare_work_function_eV": 5.33}, "film": {"formula": "ZrTe3", "space_group": "P2_1/m", "lattice_lengths_A": [5.916, 3.972, 10.22], "face": "(001)", "cells_in_the_ending": 1, "outer_planes_before_relaxing": "Te₂, Zr at 1.7 Å, Te at 2.9 Å", "on_the_relaxed_bare_face": "each element's outermost atom lies at a depth of 0.0 Å for Te and 1.8 Å for Zr", "note": "The lattice lengths are the unstrained crystal's, and the bare levels the strained film's.", "bare_work_function_eV": 4.93}, "fit": "4 cells of ZrTe₃(001) on 3 of CrB₄(101), with [010] along [1-1-1], in 89.9 Å² and 214 atoms; the film is strained by −1.6% and −2.7% in the plane and +1.6% along its normal", "values": {"work_of_separation_J_per_m2": 0.83, "shortest_distance_across_A": 2.37, "contact_potential_eV": -0.4}, "standard_errors": {}, "definitions": {"work_of_separation_J_per_m2": "The energy to part the interface into two relaxed slabs, with the film still strained.", "shortest_distance_across_A": "The shortest distance between an atom of the substrate and one of the film.", "contact_potential_eV": "The film's work function less the substrate's, on the bare faces that join."}, "search": ["the learned potential PET-MAD, with D3's dispersion, relaxed 32 placings, and has a work of separation of 1.13 J/m² for this one", "CrB₄ ends, before relaxing and in one cell of its face, in B₄, Cr₂ at 0.5 Å, B₄ at 1.0 Å, B₄ at 2.5 Å", "ZrTe₃ ends, before relaxing and in one cell of its face, in Te₂, Zr at 1.7 Å, Te at 2.9 Å"], "other_endings": [], "bonding": "shortest distance across 2.37 Å (Te–B, the film's atom first); contacts within 1.17 times their covalent radii and 0.7 Å of both atoms' shortest: Te–B 2.2 per nm² at 2.37–2.48 Å, Te–Cr 6.7 per nm² at 2.74–3.02 Å", "structure": {"cell_A": [[5.452, 5.499, 0.0], [-10.903, 5.499, 0.0], [0.0, 0.0, 43.2]], "symbols": "B B B B Cr Cr B B B B B B B B Cr Cr B B B B B B B B Cr Cr B B B B B B B B Cr Cr B B B B B B B B Cr Cr B B B B B B B B Cr Cr B B B B B B B B Cr Cr B B B B B B B B Cr Cr B B B B B B B B Cr Cr B B B B B B B B Cr Cr B B B B B B B B Cr Cr B B B B B B B B Cr Cr B B B B B B B B Cr Cr B B B B B B B B Cr Cr B B B B B B B B Cr Cr B B B B Te Te Zr Te Te Zr Te Te Te Te Zr Te Te Zr Te Te Te Te Zr Te Te Zr Te Te Te Te Zr Te Te Zr Te Te Te Te Zr Te Te Zr Te Te Te Te Zr Te Te Zr Te Te Te Te Zr Te Te Zr Te Te Te Te Zr Te Te Zr Te Te", "substrate_atoms": 150, "positions_from_the_learned_potential_A": [[-7.23, 4.88, 6.64], [-0.94, 7.62, 6.64], [-8.85, 5.13, 6.81], [-4.77, 7.88, 6.81], [-5.45, 5.83, 7.12], [-2.72, 8.58, 7.12], [-2.0, 6.48, 7.32], [-6.18, 3.73, 7.32], [-3.7, 6.75, 7.49], [-4.48, 9.5, 7.49], [-1.74, 8.96, 8.89], [-0.99, 6.21, 8.89], [-3.43, 9.25, 9.06], [-4.74, 6.5, 9.06], [-5.45, 9.91, 9.48], [-2.72, 7.16, 9.47], [-7.47, 5.05, 9.86], [-0.71, 7.8, 9.86], [-9.16, 5.32, 10.0], [-4.47, 8.07, 10.01], [-1.74, 7.54, 11.33], [-6.43, 4.79, 11.33], [-3.44, 7.79, 11.48], [-4.73, 10.54, 11.48], [-5.45, 8.44, 11.87], [-2.73, 5.69, 11.87], [-2.01, 9.1, 12.27], [-0.72, 6.35, 12.27], [-3.71, 9.35, 12.42], [-4.47, 6.6, 12.42], [-1.75, 6.06, 13.76], [-6.43, 3.31, 13.75], [-3.45, 6.31, 13.9], [-4.74, 9.07, 13.89], [-5.45, 6.97, 14.28], [-8.18, 4.22, 14.29], [-2.0, 7.63, 14.7], [-6.16, 4.87, 14.69], [-3.7, 7.89, 14.84], [-9.91, 5.16, 14.83], [-7.19, 4.63, 16.21], [-0.99, 7.37, 16.23], [-8.9, 4.89, 16.35], [-4.75, 7.68, 16.36], [-5.46, 5.58, 16.66], [-2.72, 8.32, 16.66], [-2.0, 6.27, 17.14], [-6.11, 3.48, 16.9], [-3.67, 6.51, 17.02], [-4.49, 9.24, 17.19], [3.67, 4.88, 6.64], [-6.39, 7.62, 6.64], [2.05, 5.13, 6.81], [0.68, 2.38, 6.81], [0.0, 0.33, 7.12], [2.73, 3.08, 7.12], [-7.45, 6.48, 7.32], [-6.18, 9.23, 7.32], [-9.15, 6.75, 7.49], [0.98, 4.0, 7.49], [-7.19, 8.96, 8.89], [-6.44, 6.21, 8.89], [2.02, 3.75, 9.06], [0.71, 1.0, 9.06], [-0.0, 4.41, 9.48], [-8.18, 7.16, 9.47], [3.44, 5.05, 9.86], [-6.16, 7.8, 9.86], [1.74, 5.32, 10.0], [0.98, 2.57, 10.01], [-7.2, 7.54, 11.33], [4.47, 4.79, 11.33], [2.01, 2.29, 11.48], [0.72, 5.04, 11.48], [0.0, 2.94, 11.87], [-8.18, 5.69, 11.87], [3.44, 3.6, 12.27], [-6.17, 6.35, 12.27], [1.74, 3.85, 12.42], [0.98, 1.1, 12.42], [-7.19, 6.05, 13.74], [-6.44, 8.81, 13.73], [-8.89, 6.32, 13.89], [0.72, 3.56, 13.9], [-0.0, 1.47, 14.27], [2.72, 4.22, 14.27], [-7.47, 7.64, 14.66], [4.75, 4.87, 14.66], [1.74, 2.4, 14.83], [0.98, 5.15, 14.85], [3.73, 4.6, 16.19], [-6.44, 7.37, 16.16], [2.04, 4.9, 16.38], [0.71, 2.15, 16.38], [-0.0, 0.04, 16.68], [2.74, 2.78, 16.69], [-7.47, 6.23, 16.94], [-6.1, 8.95, 16.87], [-9.11, 6.48, 17.04], [0.97, 3.73, 17.04], [-1.78, 4.88, 6.64], [-0.94, 2.12, 6.64], [-3.4, 5.13, 6.81], [0.68, 7.88, 6.81], [0.0, 5.83, 7.12], [-2.72, 3.08, 7.12], [3.45, 6.48, 7.32], [-0.72, 3.73, 7.32], [1.75, 6.75, 7.49], [-4.48, 4.0, 7.49], [-1.74, 3.46, 8.89], [-0.99, 0.71, 8.89], [-3.43, 3.75, 9.06], [0.71, 6.5, 9.06], [-5.45, 4.41, 9.48], [-2.72, 1.66, 9.47], [-2.01, 5.05, 9.86], [-0.71, 2.3, 9.86], [-3.71, 5.32, 10.0], [-4.47, 2.57, 10.01], [-1.74, 2.04, 11.33], [-0.98, 4.79, 11.33], [-3.44, 2.29, 11.48], [-4.73, 5.04, 11.48], [-5.45, 2.94, 11.87], [2.73, 5.69, 11.87], [-2.01, 3.6, 12.27], [-0.72, 0.85, 12.27], [-3.71, 3.85, 12.42], [0.98, 6.6, 12.42], [3.7, 6.06, 13.75], [-0.98, 3.32, 13.76], [2.0, 6.32, 13.91], [-4.73, 3.56, 13.91], [-0.0, 6.97, 14.3], [-2.73, 4.22, 14.32], [-2.02, 2.13, 14.68], [-0.73, 4.89, 14.72], [-3.72, 2.41, 14.88], [-4.46, 5.15, 14.87], [-1.76, 4.64, 16.3], [-0.97, 1.86, 16.2], [-3.48, 4.85, 16.42], [0.71, 7.68, 16.45], [0.03, 5.52, 16.71], [-2.69, 2.76, 16.71], [3.4, 6.2, 16.83], [-0.65, 3.46, 16.85], [1.78, 6.49, 17.07], [-4.5, 3.77, 17.37], [-1.8, 4.37, 36.56], [0.2, 2.37, 36.54], [-2.17, 2.0, 34.85], [5.33, 5.43, 33.66], [-0.8, 3.38, 32.61], [1.24, 1.31, 31.44], [-1.13, 0.94, 29.74], [-3.24, 3.1, 29.67], [-0.83, 3.39, 26.32], [1.16, 1.41, 26.26], [-1.21, 1.04, 24.57], [-3.27, 3.08, 23.44], [0.18, 2.42, 22.32], [-1.89, 4.45, 21.26], [-0.14, 0.15, 19.38], [-2.24, 2.17, 19.48], [-8.61, 5.74, 36.56], [-6.61, 3.75, 36.54], [-3.53, 8.88, 34.85], [-1.48, 6.81, 33.66], [-7.62, 4.75, 32.61], [-0.12, 8.18, 31.44], [-2.49, 7.81, 29.74], [-4.6, 9.97, 29.67], [-7.64, 4.77, 26.32], [-0.21, 8.28, 26.26], [-2.58, 7.91, 24.57], [-4.59, 10.0, 23.31], [-6.7, 3.77, 22.32], [-8.66, 5.9, 21.07], [-1.66, 6.72, 19.5], [-3.56, 8.94, 19.38], [0.93, 7.12, 36.56], [2.93, 5.12, 36.54], [0.56, 4.75, 34.85], [2.6, 2.68, 33.66], [1.92, 6.13, 32.61], [3.96, 4.06, 31.44], [1.6, 3.69, 29.74], [-0.52, 5.84, 29.67], [1.9, 6.14, 26.32], [3.88, 4.16, 26.26], [1.51, 3.79, 24.57], [-0.54, 5.83, 23.45], [2.9, 5.17, 22.31], [0.81, 7.19, 21.25], [2.64, 2.87, 19.38], [0.49, 4.88, 19.51], [-5.88, 8.49, 36.56], [-3.89, 6.5, 36.54], [-6.25, 6.13, 34.85], [-4.21, 4.06, 33.66], [-4.89, 7.5, 32.61], [-2.85, 5.43, 31.44], [-5.22, 5.06, 29.74], [-7.33, 7.22, 29.67], [-4.92, 7.52, 26.32], [-2.93, 5.53, 26.26], [-5.3, 5.16, 24.57], [-7.32, 7.25, 23.31], [-3.96, 6.53, 22.32], [-5.94, 8.63, 21.08], [-4.38, 4.05, 19.66], [-6.3, 6.18, 19.34]], "relaxed_positions_A": [[-7.23, 4.88, 6.64], [-0.94, 7.62, 6.64], [-8.85, 5.13, 6.81], [-4.77, 7.88, 6.81], [-5.45, 5.83, 7.12], [-2.72, 8.58, 7.12], [-2.0, 6.48, 7.32], [-6.18, 3.73, 7.32], [-3.7, 6.75, 7.49], [-4.48, 9.5, 7.49], [-1.74, 8.96, 8.89], [-0.99, 6.21, 8.89], [-3.43, 9.25, 9.06], [-4.74, 6.5, 9.06], [-5.45, 9.91, 9.48], [-2.72, 7.16, 9.47], [-7.47, 5.05, 9.86], [-0.71, 7.8, 9.86], [-9.16, 5.32, 10.0], [-4.47, 8.07, 10.01], [-1.74, 7.54, 11.33], [-6.43, 4.79, 11.33], [-3.44, 7.79, 11.48], [-4.73, 10.54, 11.48], [-5.45, 8.44, 11.87], [-2.73, 5.69, 11.87], [-2.01, 9.1, 12.27], [-0.72, 6.35, 12.27], [-3.71, 9.35, 12.42], [-4.47, 6.6, 12.42], [-1.75, 6.06, 13.76], [-6.43, 3.3, 13.76], [-3.45, 6.3, 13.91], [-4.73, 9.05, 13.9], [-5.45, 6.97, 14.31], [-8.18, 4.22, 14.31], [-2.0, 7.62, 14.7], [-6.16, 4.87, 14.69], [-3.71, 7.89, 14.85], [-9.92, 5.14, 14.84], [-7.19, 4.57, 16.23], [-0.98, 7.34, 16.24], [-8.9, 4.81, 16.37], [-4.75, 7.61, 16.41], [-5.47, 5.53, 16.69], [-2.73, 8.25, 16.68], [-2.01, 6.23, 17.11], [-6.08, 3.44, 16.94], [-3.66, 6.44, 17.07], [-4.47, 9.19, 17.25], [3.67, 4.88, 6.64], [-6.39, 7.62, 6.64], [2.05, 5.13, 6.81], [0.68, 2.38, 6.81], [0.0, 0.33, 7.12], [2.73, 3.08, 7.12], [-7.45, 6.48, 7.32], [-6.18, 9.23, 7.32], [-9.15, 6.75, 7.49], [0.98, 4.0, 7.49], [-7.19, 8.96, 8.89], [-6.44, 6.21, 8.89], [2.02, 3.75, 9.06], [0.71, 1.0, 9.06], [-0.0, 4.41, 9.48], [-8.18, 7.16, 9.47], [3.44, 5.05, 9.86], [-6.16, 7.8, 9.86], [1.74, 5.32, 10.0], [0.98, 2.57, 10.01], [-7.2, 7.54, 11.33], [4.47, 4.79, 11.33], [2.01, 2.29, 11.48], [0.72, 5.04, 11.48], [0.0, 2.94, 11.87], [-8.18, 5.69, 11.87], [3.44, 3.6, 12.27], [-6.17, 6.35, 12.27], [1.74, 3.85, 12.42], [0.98, 1.1, 12.42], [-7.19, 6.05, 13.75], [-6.43, 8.8, 13.75], [-8.9, 6.3, 13.9], [0.72, 3.55, 13.9], [-0.0, 1.46, 14.31], [2.73, 4.21, 14.31], [-7.47, 7.63, 14.67], [4.74, 4.87, 14.68], [1.74, 2.39, 14.83], [0.97, 5.14, 14.85], [3.71, 4.56, 16.23], [-6.42, 7.34, 16.21], [2.03, 4.83, 16.38], [0.7, 2.08, 16.4], [0.0, -0.01, 16.71], [2.73, 2.73, 16.71], [-7.49, 6.18, 16.93], [-6.09, 8.92, 16.92], [-9.12, 6.43, 17.06], [0.95, 3.68, 17.1], [-1.78, 4.88, 6.64], [-0.94, 2.12, 6.64], [-3.4, 5.13, 6.81], [0.68, 7.88, 6.81], [0.0, 5.83, 7.12], [-2.72, 3.08, 7.12], [3.45, 6.48, 7.32], [-0.72, 3.73, 7.32], [1.75, 6.75, 7.49], [-4.48, 4.0, 7.49], [-1.74, 3.46, 8.89], [-0.99, 0.71, 8.89], [-3.43, 3.75, 9.06], [0.71, 6.5, 9.06], [-5.45, 4.41, 9.48], [-2.72, 1.66, 9.47], [-2.01, 5.05, 9.86], [-0.71, 2.3, 9.86], [-3.71, 5.32, 10.0], [-4.47, 2.57, 10.01], [-1.74, 2.04, 11.33], [-0.98, 4.79, 11.33], [-3.44, 2.29, 11.48], [-4.73, 5.04, 11.48], [-5.45, 2.94, 11.87], [2.73, 5.69, 11.87], [-2.01, 3.6, 12.27], [-0.72, 0.85, 12.27], [-3.71, 3.85, 12.42], [0.98, 6.6, 12.42], [3.7, 6.06, 13.76], [-0.98, 3.31, 13.77], [2.0, 6.31, 13.91], [-4.73, 3.56, 13.91], [-0.0, 6.97, 14.32], [-2.73, 4.21, 14.33], [-2.02, 2.13, 14.69], [-0.73, 4.88, 14.71], [-3.72, 2.4, 14.88], [-4.46, 5.14, 14.86], [-1.77, 4.61, 16.31], [-0.97, 1.82, 16.23], [-3.48, 4.79, 16.42], [0.7, 7.62, 16.48], [0.02, 5.46, 16.72], [-2.7, 2.7, 16.73], [3.39, 6.15, 16.9], [-0.67, 3.41, 16.92], [1.78, 6.43, 17.1], [-4.48, 3.73, 17.4], [-1.64, 4.42, 36.63], [0.36, 2.42, 36.61], [-2.01, 2.06, 34.92], [5.48, 5.48, 33.74], [-0.65, 3.43, 32.68], [1.39, 1.36, 31.51], [-0.98, 0.99, 29.82], [-3.09, 3.15, 29.75], [-0.68, 3.45, 26.4], [1.31, 1.46, 26.34], [-1.06, 1.09, 24.64], [-3.09, 3.17, 23.53], [0.32, 2.47, 22.39], [-1.71, 4.55, 21.36], [-0.03, 0.19, 19.45], [-1.99, 2.29, 19.57], [-8.46, 5.8, 36.63], [-6.46, 3.8, 36.61], [-3.38, 8.93, 34.92], [-1.33, 6.86, 33.74], [-7.46, 4.81, 32.68], [0.03, 8.24, 31.51], [-2.34, 7.87, 29.82], [-4.45, 10.02, 29.75], [-7.49, 4.82, 26.4], [-0.05, 8.33, 26.34], [-2.42, 7.97, 24.64], [-4.46, 10.04, 23.43], [-6.55, 3.83, 22.4], [-8.55, 5.92, 21.21], [-1.42, 6.84, 19.63], [-3.47, 8.95, 19.51], [1.08, 7.17, 36.63], [3.08, 5.17, 36.61], [0.71, 4.81, 34.92], [2.76, 2.73, 33.74], [2.08, 6.18, 32.68], [4.12, 4.11, 31.51], [1.75, 3.74, 29.82], [-0.36, 5.9, 29.75], [2.05, 6.2, 26.4], [4.03, 4.21, 26.34], [1.67, 3.84, 24.64], [-0.36, 5.92, 23.54], [3.05, 5.22, 22.39], [1.02, 7.28, 21.37], [2.79, 2.88, 19.44], [0.71, 4.98, 19.62], [-5.73, 8.55, 36.63], [-3.73, 6.55, 36.61], [-6.1, 6.18, 34.92], [-4.06, 4.11, 33.74], [-4.74, 7.56, 32.68], [-2.7, 5.49, 31.51], [-5.07, 5.12, 29.82], [-7.18, 7.27, 29.75], [-4.76, 7.57, 26.4], [-2.78, 5.58, 26.34], [-5.15, 5.22, 24.64], [-7.19, 7.28, 23.44], [-3.8, 6.59, 22.41], [-5.82, 8.65, 21.24], [-4.22, 4.12, 19.72], [-6.17, 6.2, 19.51]], "largest_force_eV_per_A": 0.067}, "run_times": ["structure search with the learned potential PET-MAD and D3 (214 atoms): 382 s on 16 vCPUs (Intel Xeon).", "r²SCAN+rVV10 relaxation of a slab in our DFT code, 3 runs (64 to 214 atoms): 75 to 629 s each on 16 vCPUs (AMD EPYC).", "r²SCAN+rVV10 single point of a slab in our DFT code, 3 runs (64 to 214 atoms): 54 to 1,344 s each on 16 vCPUs (AMD EPYC, Intel Xeon)."]}